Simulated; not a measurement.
{"formula": "Li4Y5Tl4", "space_group": "I4/m", "property": "magnetic ground state among collinear orders", "method": {"name": "r²SCAN", "program": "dft", "known_error": "On metals with no moment on V to Ni or in an f shell in our tests, it told rightly whether a magnet has a net moment or is an antiferromagnet in 4 of 7, gave moments to 7 of 18 that have no magnetic order, and made weak magnets' moments several times too large. Its competing phases and elements may have used any of our builds. Put on one zero, their energies agreed within 0.13 meV per atom in nine of ten, but about one magnetic run in fifty ended in another state."}, "notes": ["The moments are spins alone, and a site's is that within a sphere whose radius is about 0.4 of its atom's shortest bond.", "A label such as Y1 counts that element's sites, in the structure's order.", "The values with spin–orbit coupling rest on a further run, with no atom moved and the spins started along c. All the others leave it out.", "The polarisation is averaged over about 0.1 eV.", "r²SCAN can give a metal moments that are too large, or that the real one lacks, and can choose the wrong order."], "caution": "Some of these results are doubtful; see the notes after them.", "values": {"magnetic_order": "ferromagnetic", "kind_of_order_is_decided_in_this_method": true, "net_moment_μB_per_formula_unit": 1.24, "magnetisation_T": 0.044, "site_moments_μB": {"Y1": 0.21, "Y2": 0.07}, "spin_polarisation_at_fermi_level_percent": 58, "with_spin_orbit": {"sizes_of_spin_moments_μB": {"Y": {"from": 0.06, "to": 0.2}}, "net_spin_moment_μB_per_formula_unit": 1.14}, "without_it_on_the_same_k_points": {"sizes_of_spin_moments_μB": {"Y": {"from": 0.05, "to": 0.2}}, "net_spin_moment_μB_per_formula_unit": 1.04}, "list_of_orders": [{"order": "parallel spins", "energy_meV_per_magnetic_atom": 0}, {"order": "spins opposed in 3/4 of the Y1–Y1 pairs at 9.29 Å", "energy_meV_per_magnetic_atom": 17.3}, {"order": "spins opposed in half of the Y1–Y1 pairs at 9.29 Å", "energy_meV_per_magnetic_atom": 17.9}, {"order": "spins opposed in all of the Y1–Y1 pairs at 9.29 Å", "energy_meV_per_magnetic_atom": 20}]}, "structure": {"cell": {"a": 12.833, "c": 3.976}, "sites": [["Li", "8h", 0.0957, 0.4193, 0], ["Y", "2a", 0, 0, 0], ["Y", "8h", 0.2874, 0.6264, 0], ["Tl", "8h", 0.0651, 0.7499, 0]], "relaxed_in": "r²SCAN", "starting_structure": "a calculated one from the Alexandria database"}, "ground_state": {"method": "r²SCAN", "program": "dft", "energy_above_hull_meV_per_atom": 9}, "notes_on_the_results": {"notes": ["By their coarse meshes of k-points, the list's energies can be several meV off.", "This is the lowest state found from six collinear starts. The list's distances and energies, per magnetic atom, are from rougher runs with fewer k-points, on the structure relaxed from parallel spins. With the two compared states relaxed and with the full k-points, the best other state of short period (spins opposed in half of the pairs at 9.29 Å) lies 15.2 meV per magnetic atom higher. Most of the moment lies outside the spheres of the atoms that count as magnetic, so these energies aren't couplings between those atoms' spins. An order that turns over less often, as with two layers up and two down, or unevenly, as with one spin in four, lies closer to parallel spins, at +14.3 meV per magnetic atom with the full k-points, but isn't counted as the best other state. The list leaves out the state without moments, which lies at +102. The atoms that count as magnetic here are 1/5 of the Y."]}}